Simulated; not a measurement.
{"material": "amorphous Fe₈₅P₁₅", "nominal_atomic_percent": {"Fe": 85.0, "P": 15.0}, "how_its_cells_were_made": "The learned potential PET-OMat-S 1.0 cooled 4 melts of about 100 atoms (starting temperature 1600 to 1800 K) at 18 to 58 K/ps, with its pressure corrected to DFT's, to 45% of their starting temperature, and then to 300 K in a few ps. VASP, in r²SCAN at one k-point, with collinear spin from a ferromagnetic start, then relaxed each glass's atoms and volume at 0 K. So fast a quench leaves more disorder than a real glass has, and the composition may really crystallise or unmix.", "cell": "Number 2 of 4. One cell's values scatter about the glass's.", "atoms_in_the_cell": {"Fe": 83, "P": 14}, "structure": {"method": "A learned potential's quench, relaxed in r²SCAN by VASP.", "cubic_cell_side_angstrom": 10.524, "positions_angstrom": {"Fe": [[0.66, 3.73, 4.74], [9.56, 0.89, 8.95], [4.43, 9.26, 5.45], [8.75, 6.31, 9.31], [0.56, 6.36, 8.16], [2.75, 8.88, 8.84], [7.53, 10.33, 8.16], [4.94, 6.17, 2.5], [9.49, 6.8, 1.18], [2.53, 2.29, 3.79], [9.07, 0.31, 6.41], [1.22, 6.28, 2.45], [7.07, 4.25, 8.8], [9.86, 4.62, 2.49], [7.94, 2.4, 7.41], [4.56, 3.83, 1.96], [9.28, 4.95, 7.03], [0.98, 10.11, 9.95], [0.47, 8.73, 1.58], [3.31, 6.63, 4.63], [1.72, 8.36, 3.93], [0.53, 5.15, 10.51], [9.37, 8.86, 9.99], [9.72, 3.61, 8.97], [10.29, 2.42, 6.87], [5.02, 4.28, 4.38], [3.82, 10.27, 3.02], [7.29, 10.17, 10.43], [8.46, 4.65, 0.44], [4.39, 1.43, 5.43], [7.27, 5.0, 3.14], [8.47, 9.19, 2.12], [8.88, 2.83, 4.9], [3.08, 9.86, 0.65], [6.97, 6.31, 7.39], [6.63, 8.06, 9.01], [7.66, 2.12, 10.08], [9.8, 7.33, 3.57], [2.35, 3.58, 9.91], [1.53, 0.27, 2.41], [5.75, 1.54, 8.48], [6.77, 0.67, 5.79], [6.65, 2.44, 4.13], [4.25, 7.47, 10.39], [3.05, 5.51, 0.86], [6.36, 6.01, 0.54], [4.79, 5.1, 6.85], [2.33, 10.4, 5.03], [2.9, 4.25, 5.57], [8.14, 2.75, 2.18], [8.59, 0.77, 3.67], [8.85, 8.17, 7.55], [3.47, 1.24, 9.66], [0.26, 1.04, 4.86], [3.19, 1.9, 1.42], [3.7, 2.97, 7.79], [9.6, 0.5, 1.05], [1.34, 4.2, 7.51], [6.19, 10.11, 3.68], [0.7, 6.23, 5.42], [7.19, 4.52, 5.75], [4.96, 9.75, 9.56], [1.54, 3.7, 1.87], [0.0, 8.63, 5.76], [5.76, 6.62, 5.09], [3.01, 5.74, 9.0], [10.49, 2.15, 2.8], [6.73, 8.57, 6.27], [1.55, 7.43, 10.43], [1.14, 1.7, 0.35], [5.57, 8.87, 1.41], [4.5, 7.66, 7.51], [3.32, 0.22, 7.4], [7.06, 7.55, 3.16], [4.76, 3.65, 9.9], [8.26, 6.88, 5.44], [8.37, 9.18, 4.72], [3.06, 7.87, 1.97], [0.87, 0.01, 7.14], [2.29, 8.33, 6.46], [5.37, 1.13, 0.75], [2.07, 2.07, 6.19], [1.44, 1.84, 8.5]], "P": [[10.31, 9.68, 3.54], [2.63, 6.12, 6.82], [4.72, 1.83, 3.17], [9.27, 5.11, 4.62], [7.3, 0.67, 1.89], [5.42, 9.96, 7.38], [0.48, 8.61, 8.28], [7.57, 7.87, 0.54], [5.75, 2.95, 6.51], [5.35, 5.94, 8.99], [2.91, 4.81, 3.29], [4.76, 8.19, 3.52], [6.52, 3.7, 0.91], [9.91, 2.98, 0.73]]}}, "density": {"method": "The volume that VASP's r²SCAN gave after the learned potential's quench.", "known_error": "Against 31 measured amorphous metals it was 3% high on average, and its root-mean-square error in a change was 9%.", "g_per_cm3": 7.22}}